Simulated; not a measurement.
{"formula": "Ca2Pt2Bi", "space_group": "C2/c", "property": "Bader charges", "method": {"name": "r²SCAN, with Bader's analysis of the density", "program": "our DFT code", "known_error": "In our tests on over 100 crystals, our DFT code's and VASP's mean charges of an element differed by 0.01 e in the median, and by about 0.3 e at most, in perchlorates, where our DFT code's match a calculation with all the electrons."}, "notes": ["A Bader charge is not an oxidation state: in a salt it's usually smaller, and in an alloy it also counts how the atoms share the space.", "Our own script averages the atoms' charges, and gives any maximum of the density on a bond between two like atoms of a non-metal or metalloid to those atoms.", "Electrons between the atoms, as in an electride, count as an atom's unless the density has a maximum there.", "The values leave out spin–orbit coupling."], "structure": {"cell": {"a": 10.091, "b": 5.65, "c": 8.387, "beta": 104.33}, "sites": [["Ca", "8f", 0.151, 0.1565, 0.1519], ["Pt", "8f", 0.137, 0.3707, 0.4883], ["Bi", "4e", 0, 0.6836, 0.25]], "relaxed_in": "r²SCAN", "starting_structure": "a calculated one from the Alexandria database"}, "values": {"mean_charges_e": {"Ca": 1.4, "Pt": -1.25, "Bi": -0.31}, "mean_basin_volumes_Å3": {"Ca": 13.9, "Pt": 28.7, "Bi": 30.7}}, "ground_state": {"method": "r²SCAN", "program": "our DFT code", "energy_above_hull_meV_per_atom": 58, "magnetic_order": "none"}, "run_times": {"this_property": ["Our DFT code, r²SCAN single point with Bader charges (10 atoms, 405 k-points): 12 s on 16 vCPUs (AMD EPYC)."]}}